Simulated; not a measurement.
{"formula": "Mg2NiCl6", "space_group": "C2/m", "property": "relaxed structure and formation energy", "method": {"name": "r²SCAN+U+rVV10 (U = 2.4 eV on Ni)", "program": "dft", "known_error": "On oxides and halides with a U in our tests, it missed measured formation enthalpies by 0.03 eV per atom and volumes by 2% on average. Its competing phases and elements may have used any of our builds. Put on one zero, their energies agreed within 0.13 meV per atom in nine of ten, but about one magnetic run in fifty ended in another state."}, "notes": ["A learned potential took the relaxation's first steps, and DFT finished it. No distortion of lower symmetry was looked for, except any that an order of spins or orbitals brings, so the crystal may be unstable against one.", "The hull is built from a list of measured and predicted phases of these elements, in the same method. Most of those were relaxed by a learned potential and then loosely by DFT, which in a few left the potential's cell as it was.", "The energies of the metals with a U, and of O₂, F₂ and Cl₂, each have a shift that is fitted to measured formation enthalpies.", "A label such as Cl1 counts that element's sites, in the structure's order.", "The formation energy is relative to hcp Mg, Ni's fitted energy and Cl₂'s fitted energy.", "Our list of phases has no other structure of this formula, so none was compared.", "Its gap is called direct or indirect in the zone of the magnetic cell, which is twice as large as the crystal's primitive cell and folds its bands.", "In our tests on five chlorides and bromides, the gap in r²SCAN with a U was up to 1.5 eV too narrow.", "r²SCAN+U+rVV10 can choose the wrong magnetic order, or give one to a crystal that really has none."], "values": {"formation_energy_eV_per_atom": -1.777, "energy_above_hull_meV_per_atom": 6, "band_gap_eV": 3.43, "gap_is_direct": false, "least_direct_gap_eV": 3.48, "density_g_per_cm3": 2.76, "volume_Å3_per_atom": 21.36, "magnetic_order": "antiferromagnetic", "kind_of_order_is_decided_in_this_method": true, "net_moment_μB_per_formula_unit": 0.0, "dimensions_of_bonding": 2, "is_polar": false, "nearest_neighbours_Å": {"Ni–Cl": 2.41, "Mg–Cl": 2.48}, "neighbours": {"Mg": "6 Cl (2 at 2.48, 3 at 2.49 and 1 at 2.50 Å) [MgCl₆ octahedron, angles 86 to 94°]", "Ni": "6 Cl (2 at 2.41 and 4 at 2.43 Å) [NiCl₆ octahedron, angles 86 to 94°]", "Cl1": "1 Ni at 2.41 Å and 2 Mg at 2.48 Å", "Cl2": "3 Mg (2 at 2.49 and 1 at 2.50 Å)", "Cl3": "2 Ni at 2.43 Å and 1 Mg at 2.49 Å"}, "shortest_distances_of_other_pairs_Å": {"Mg–Ni": 3.55, "Mg–Mg": 3.57, "Ni–Ni": 3.57}, "lowest_mixture_of_other_formulas": [{"formula": "MgCl2", "space_group": "R-3m", "share_of_atoms": 0.667, "formation_energy_eV_per_atom": -2.155, "structure_is_from": "the Materials Project"}, {"formula": "NiCl2", "space_group": "R-3m", "share_of_atoms": 0.333, "formation_energy_eV_per_atom": -1.039, "structure_is_from": "the Materials Project"}], "energy_above_that_mixture_meV_per_atom": 6}, "structure": {"cell": {"a": 13.163, "b": 3.567, "c": 8.492, "beta": 105.35}, "sites": [["Mg", "4i", 0.3343, 0, 0.6696], ["Ni", "2a", 0, 0, 0], ["Cl", "4i", 0.0301, 0, 0.2931], ["Cl", "4i", 0.3015, 0, 0.3657], ["Cl", "4i", 0.371, 0, 0.9724]], "relaxed_in": "r²SCAN+U+rVV10 (U = 2.4 eV on Ni)", "before_relaxation": {"source": "a calculated one from the Alexandria database", "space_group": "C2/m", "cell": {"a": 13.868, "b": 3.601, "c": 9.484, "beta": 112.64}, "sites": [["Mg", "4i", 0.3352, 0, 0.6699], ["Ni", "2a", 0, 0, 0], ["Cl", "4i", 0.0298, 0, 0.2691], ["Cl", "4i", 0.301, 0, 0.388], ["Cl", "4i", 0.3741, 0, 0.9515]]}}, "notes_on_the_results": {"notes": ["Through its 6 Cl, Mg shares edges with 4 Mg and 2 Ni. Through its 6 Cl, Ni shares edges with 4 Mg and 2 Ni.", "The strongest bonds, judged by their lengths, form layers, and the shortest contact between those is Cl–Cl at 3.69 Å.", "Occupations of the d shells' natural orbitals, out of 1 for each spin, with U = 2.4 eV on Ni: Ni, majority 1.00 × 5 and minority 1.00 × 3, 0.17 × 2."]}, "run_times": {"relaxation_and_ground_state": ["The learned potential PET-OMat, first guess at the structure, which DFT may not use (9 atoms): 9 s on 4 vCPUs (AMD EPYC).", "r²SCAN+U+rVV10 single point, 8 runs: from 7 s (9 atoms, 36 k-points, light settings) to 12 s (18 atoms, 24 k-points, spin-polarised, light settings) on 4 vCPUs (AMD EPYC), summing to 75 s.", "r²SCAN+U+rVV10 single point, 12 runs (spin-polarised, light settings): from 4 s (9 atoms, 128 k-points) to 22 s (36 atoms, 32 k-points) on 16 vCPUs, summing to 1.9 min.", "r²SCAN+U+rVV10 relaxation, 5 runs (spin-polarised): from 7 s (9 atoms, 60 k-points, 2 steps) to 19 s (18 atoms, 135 k-points, 2 steps) on 16 vCPUs (AMD EPYC), summing to 68 s.", "r²SCAN+U+rVV10 single point with band energies, 3 runs (18 atoms, 135 k-points, spin-polarised): from 19 s (bands at 15 k-points) to 26 s (bands at 62 k-points) on 16 vCPUs (AMD EPYC), summing to 69 s.", "Together these used 73 vCPU-minutes."]}}